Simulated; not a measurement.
{"formula": "Ba6AuP2N", "space_group": "P2_1/c", "property": "orbital make-up of the electronic states", "method": {"name": "r²SCAN+rVV10, with Löwdin's projections of the states", "program": "our DFT code", "known_error": "In our tests on 61 crystals, our DFT code and VASP agreed within 0.05 eV on a centre and 1 point on a share nine times in ten, but another choice of orbitals often changes a share by 10 to 60% of itself, and typically moves a centre by 0.1 eV, or by 0.3 for an early metal's d and 0.7 for a metal's p."}, "notes": ["Our DFT code projects the states on free atoms' orbitals, made orthogonal by Löwdin's method, and our own script averages over energy, so counts and shares are approximate.", "A shell's centre is the mean energy of the middle 80% of its filled states, over all its element's atoms, and its marks are the means around their 10% and 90% points. Its count includes its share of the bonds, so a formally empty shell has one too.", "What a shell has below the lowest energy that is counted, as in the 2s bands of N, O and F, is left out, so its count can be short.", "Energies are from the Fermi level, and states are counted down to −12 eV, or −17 for Ba 5p. A shell may have gaps between its marks, so its centre is a mean and needn't be a level. Weight in a distant band can pull a mark far out, and the centre too.", "Densities of states are of both spins, and are converged to about 5%, except beside narrow peaks and in dips. Those at the Fermi level are averaged over about 0.1 eV, so beside a steep edge they take in its tail.", "The rest of the states lies in shells that aren't named, such as most elements' outer s, or in no orbital, as between the atoms. Most metals' empty p shells aren't projected on, so their neighbours' counts and shares take in part of that weight.", "The empty d shell of Ba is projected on for the shares, and not for the counts.", "The d shell of Ba is wide enough to take in part of the neighbours' states, so its weight at the Fermi level can be too high.", "These states are calculated without spin–orbit coupling, which would split Au 5d and Ba 5p."], "caution": "The crystal's structure or ground state is in some doubt; see the notes after the results.", "values": {"filled_shells": {"Ba 5p": {"electrons_per_atom": 6.0, "centre_eV": -14.18, "lower_mark_eV": -14.7, "upper_mark_eV": -13.5}, "Au 5d": {"electrons_per_atom": 9.8, "centre_eV": -4.87, "lower_mark_eV": -5.0, "upper_mark_eV": -4.8}, "P 3p": {"electrons_per_atom": 4.8, "centre_eV": -2.05, "lower_mark_eV": -2.6, "upper_mark_eV": -1.6}, "N 2p": {"electrons_per_atom": 4.7, "centre_eV": -2.01, "lower_mark_eV": -2.5, "upper_mark_eV": -1.6}}, "states_at_the_fermi_level_per_eV_per_atom": 0.18, "mean_states_per_eV_per_atom_in_ranges_from_the_fermi_level": {"−1.5 to 0 eV": 0.15, "−0.3 to 0 eV": 0.38, "0 to 0.3 eV": 0.45, "0 to 1.5 eV": 0.87}, "shares_at_the_fermi_level_percent": {"Ba 5d": 65, "N 2p": 3, "P 3p": 3, "Au 5d": 1, "the rest": 29}, "states_at_the_fermi_level_per_eV_per_atom_of_its_element": {"Ba 5d": 0.2, "Au 5d": 0.01, "P 3p": 0.028, "N 2p": 0.057}}, "structure": {"cell": {"a": 7.584, "b": 8.354, "c": 12.709, "beta": 122.48}, "sites": [["Ba", "4e", 0.139, 0.1684, 0.4371], ["Ba", "4e", 0.2704, 0.7078, 0.4206], ["Ba", "4e", 0.4305, 0.0654, 0.2757], ["Au", "2a", 0, 0, 0], ["P", "4e", 0.1876, 0.1006, 0.7378], ["N", "2d", 0.5, 0, 0.5]], "relaxed_in": "r²SCAN+rVV10", "starting_structure": "a calculated one from the Alexandria database"}, "ground_state": {"method": "r²SCAN+rVV10", "program": "our DFT code", "energy_above_hull_meV_per_atom": 79, "magnetic_order": "none"}, "notes_on_the_results": {"notes": ["Within 1.5 eV of the Fermi level the density of states, per eV and atom and averaged over about 0.1 eV, is highest (1.10) at +0.40 eV. Unaveraged, it is under 0.002, as in a gap or a very light band, from about −1.33 to −0.58 eV.", "The remaining notes are on the crystal's structure and ground state.", "The ground state's bands, in r²SCAN+rVV10, touch or overlap only slightly, and that functional can close a real gap."]}, "run_times": {"this_property": ["Our DFT code, r²SCAN+rVV10 single point with density of states, 2 runs (20 atoms, 100 k-points, 432-point k-mesh for the density of states): 1.8 to 2.1 min each on 16 vCPUs (Intel Xeon).", "Of these, the runs added for the analysis of the shells (methods run: r²SCAN+rVV10) used 29 vCPU-minutes.", "Of these, the runs added for the analysis of the Fermi level (methods run: r²SCAN+rVV10) used 33 vCPU-minutes.", "A calculation may also rest on runs that weren't added for it."]}}